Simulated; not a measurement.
{"formula": "MgAu14Sn", "space_group": "Amm2", "property": "orbital make-up of the electronic states", "method": {"name": "r²SCAN, with Löwdin's projections of the states", "program": "our DFT code", "known_error": "In our tests on 61 crystals, our DFT code and VASP agreed within 0.05 eV on a centre and 1 point on a share nine times in ten, but another choice of orbitals often changes a share by 10 to 60% of itself, and typically moves a centre by 0.1 eV, or by 0.3 for an early metal's d and 0.7 for a metal's p."}, "notes": ["Our DFT code projects the states on free atoms' orbitals, made orthogonal by Löwdin's method, and our own script averages over energy, so counts and shares are approximate.", "A shell's centre is the mean energy of the middle 80% of its filled states, over all its element's atoms, and its marks are the means around their 10% and 90% points. Its count includes its share of the bonds, so a formally empty shell has one too.", "Energies are from the Fermi level, and states are counted down to −12 eV, or −17 for Sn 5s and Sn 5p. A shell may have gaps between its marks, so its centre is a mean and needn't be a level. Weight in a distant band can pull a mark far out, and the centre too.", "Densities of states are of both spins, and are converged to about 5%, except beside narrow peaks and in dips. Those at the Fermi level are averaged over about 0.1 eV, so beside a steep edge they take in its tail.", "These states are calculated without spin–orbit coupling, which would split Au 5d and Sn 5p."], "caution": "Some of these results are doubtful; see the notes after them.", "values": {"filled_shells": {"Au 5d": {"electrons_per_atom": 9.8, "centre_eV": -4.37, "lower_mark_eV": -6.3, "upper_mark_eV": -2.4}, "Sn 5s": {"electrons_per_atom": 1.7, "centre_eV": -7.67, "lower_mark_eV": -10.3, "upper_mark_eV": -1.4}, "Sn 5p": {"electrons_per_atom": 3.1, "centre_eV": -4.25, "lower_mark_eV": -7.5, "upper_mark_eV": -0.6}}, "states_at_the_fermi_level_per_eV_per_atom": 0.3, "mean_states_per_eV_per_atom_in_ranges_from_the_fermi_level": {"−1.5 to 0 eV": 0.31, "−0.3 to 0 eV": 0.34, "0 to 0.3 eV": 0.27, "0 to 1.5 eV": 0.27}, "shares_at_the_fermi_level_percent": {"Au 5d": 26, "Sn 5p": 10, "Sn 5s": 2, "the rest": 61}, "states_at_the_fermi_level_per_eV_per_atom_of_its_element": {"Au 5d": 0.09, "Sn 5s": 0.11, "Sn 5p": 0.49}}, "structure": {"cell": {"a": 9.529, "b": 5.973, "c": 10.026}, "sites": [["Mg", "2a", 0, 0, 0], ["Au", "2b", 0.5, 0, -0.0038], ["Au", "2b", 0.5, 0, 0.4971], ["Au", "4c", 0.2464, 0, 0.8289], ["Au", "4c", 0.2557, 0, 0.3266], ["Au", "4d", 0, 0.2468, 0.252], ["Au", "4e", 0.5, 0.2461, 0.7462], ["Au", "8f", 0.2477, 0.2456, 0.077], ["Sn", "2a", 0, 0, 0.5036]], "relaxed_in": "r²SCAN", "starting_structure": "a calculated one from the Alexandria database"}, "ground_state": {"method": "r²SCAN", "program": "our DFT code", "energy_above_hull_meV_per_atom": 50, "magnetic_order": "none"}, "notes_on_the_results": {"notes": ["Within 1.5 eV of the Fermi level the density of states, per eV and atom and averaged over about 0.1 eV, is highest (0.36) at −1.15 eV. Within 1.5 eV of the Fermi level it is lowest (0.24) at +0.85 eV.", "The rest of the states lies in shells that aren't named, such as most elements' outer s, or in no orbital, as between the atoms. At the Fermi level it is so large that the named shells are a poor description. Most metals' empty p shells aren't projected on, so their neighbours' counts and shares take in part of that weight."]}, "run_times": {"this_property": ["Our DFT code, r²SCAN single point with density of states (16 atoms, 196 k-points, 1,183-point k-mesh for the density of states): 2.7 min on 16 vCPUs (Intel Xeon)."]}}